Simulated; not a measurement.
{"formula": "La(CN2)Cl", "space_group": "P2_1/m", "property": "point defect", "of": {"defect": "La vacancy"}, "method": {"name": "r²SCAN supercell at one k-point, searched from several starting structures in PBEsol, corrected for its size, and set against HSE06's band edges", "program": "VASP 6.6.1, with our DFT code for the band edges and the permittivity, and pydefect 0.10.1 for the correction", "known_error": "This sort of defect wasn't checked systematically, but donors' levels deeper than 0.1 eV were 0.4 eV from measured ones on average, and anion vacancies' 0.6 eV, and localised holes were up to 0.8 eV too deep; formation energies were 0.5 eV off for Schottky and Frenkel pairs, nearly all in halides, and a like calculation of neutral oxygen vacancies was 0.8 eV off."}, "notes": ["Charges from +1 to −3 were calculated, in a supercell of 60 atoms whose images lie 9.7 Å apart. There, at one mean-value k-point, away from Γ, VASP relaxed 38 defect structures with PBEsol, and then, with r²SCAN, the best at each charge that the defect held. A relaxation stops, often at its first step in the second functional, once it is predicted to gain under 4 meV more in the first or 8 meV in the second, and that gain is counted. One that runs out of steps may have up to 50 meV left. The size correction (after Kumagai and Oba) uses a static permittivity of 11.7 to 17.7 by axis.", "At a charge of −1 or above, the vacancy's holes can bond the anions around it in many ways. So further starting structures brought those anions together, or moved one towards the empty site. The most promising new structures, if any, were also relaxed in r²SCAN, and count where it finds them clearly lower. A still lower one isn't ruled out. Much of the conduction-band bottom lies on La, whose 4f levels r²SCAN misplaces, so the defect's levels are less sure than usual.", "The remaining notes are on the crystal's structure and ground state.", "The gap in r²SCAN is typically 20 to 30% too narrow, by our tests."], "caution": "Some of these results are doubtful; see the notes after them.", "structure": {"cell": {"a": 5.338, "b": 4.035, "c": 7.589, "beta": 100.43}, "sites": [["La", "2e", 0.1781, 0.25, 0.236], ["C", "2e", 0.3466, 0.25, 0.8588], ["N", "2e", 0.1225, 0.25, 0.881], ["N", "2e", 0.5676, 0.25, 0.841], ["Cl", "2e", 0.7445, 0.25, 0.4567]], "relaxed_in": "r²SCAN", "starting_structure": "a measured one from the Crystallography Open Database"}, "values": {"host_band_gap_eV": 4.66, "stable_charges": [1, -1, -2, -3], "transition_levels": [{"charges": "+1/-1", "above_valence_band_eV": 0.65, "below_conduction_band_eV": 4.01}, {"charges": "-1/-2", "above_valence_band_eV": null, "below_conduction_band_eV": null}, {"charges": "-2/-3", "above_valence_band_eV": 1.76, "below_conduction_band_eV": 2.9, "kind": "hole localised at the defect"}], "formation_energy_with_fermi_level_at_valence_band_top_eV": {"+1": 8.45, "0": 9.71, "-1": 9.74, "-2": 10.69, "-3": 12.45}, "formation_energy_with_fermi_level_in_mid_gap_eV": 5.46, "growth_for_these_energies": {"chemical_potentials_from_elements_at_0_K_eV": {"La": -3.12}, "in_equilibrium_with": ["elemental C", "solid La₂NCl₃ from the Materials Project", "solid La₂(CN₂)NCl from the Materials Project"]}, "unpaired_electrons": {"+1": 0, "-1": 0, "-2": 1, "-3": 0}, "capture_of_a_carrier": {"charge_before": -2, "captures": "electron", "zero_phonon_line_eV": 2.9, "relaxation_energy_eV": 0.72, "mean_phonon_energy_meV": 48, "huang_rhys_factor": 14.9, "classical_barrier_to_nonradiative_capture_eV": 1.67, "emission_peak_if_radiative_eV": 2.19, "emission_width_at_300_K_eV": 0.51}}, "ground_state": {"method": "r²SCAN", "program": "our DFT code", "energy_above_hull_meV_per_atom": 0, "magnetic_order": "none"}, "notes_on_the_results": {"notes": ["Aligned by the mean electrostatic potential, HSE06's valence-band top lies 0.47 eV below r²SCAN's, and its conduction-band bottom 0.47 eV above r²SCAN's, whose gap is 3.72 eV with the supercell's settings. Unless it is said below, a deep level stays put while those edges move, so its depth changes by that edge's shift.", "The level (+1/−1) takes more than one electron at once (negative U), and there the charge 0 lies 0.62 eV higher. The level (−1/−2) isn't settled, since if the localised hole comes out too deep, it comes out too near the valence band. The crossing (−1/−3) doesn't depend on that, and lies 1.35 eV above the valence-band top. At the level (−2/−3) the hole is localised on and around one N (one with 1 C and 2 La neighbours). Its energy is taken from the orbital that it empties, in the distorted cell with that orbital filled, since r²SCAN would spread it out, and moves with the valence-band top from r²SCAN to HSE06.", "At a charge of −3, its 5 nearest N (at first 2.56 to 2.66 Å away) move about 0.25 Å outwards, and its 3 nearest Cl (at first 3.05 to 3.09 Å away) move about 0.1 Å outwards. At a charge of −1, one N atom nearby moves 1.5 Å, and then has 1 C at 1.27 Å and 1 N at 1.49 Å. At a charge of +1, one N atom nearby moves 1.9 Å, and then has 2 N at 1.30 Å. At a charge of −2 the defect has the localised hole. 42% of its orbital is on one N, with 40% on another N nearby. The first N's bond to C, of 1.23 Å, hardly changes, and its 2 bonds to La, of 2.51 Å, lengthen by 0.15 Å.", "By these energies the crystal can't form from Cl₂ and N₂ at 1000 K and 1 bar (−1.20 eV for Cl and −1.03 eV for N), so the growth that needs the least of those gases is taken, whether or not it is the best.", "At a charge of −2 the defect can capture an electron from the conduction-band bottom, which frees 2.90 eV. The atoms then move, by 3.0 amu^½ Å in mass-weighted distance, and give 0.72 eV to phonons, so the emission peaks at 2.19 eV. Of that relaxation, 0.31 eV is the correction for the cell's size, mostly for the ions' polarisation beyond it. The motion and its forces are only those within the cell. By the forces that set off that motion, the phonons' mean energy is 48 meV, and so the Huang–Rhys factor is 15. That makes the band 0.44 eV wide at half its height in the cold, and 0.51 eV at 300 K. The two states' parabolas cross 1.7 eV up, which is the classical barrier to capture without light. Any error in HSE06's gap passes into these energies. Stiff modes rule the phonons' mean energy, so the Huang–Rhys factor is a lower bound. In our tests in GaN, this method's emission peaks were 0.15 to 0.9 eV too low.", "By this method a hole also traps itself in the perfect crystal, by 0.41 eV, so no more than the rest of its depth binds it to the defect.", "These numbers aren't settled, and are only for information. Counted from the valence-band top, the runs put the level (−1/−2) at 0.94 eV.", "With the Fermi level less than 0.51 eV below the conduction-band bottom its energy is below zero, so it would form until it had pushed the Fermi level back.", "The size correction reaches 2.7 eV, so the energy at a charge of −3 is less sure. Only the nearest neighbours are listed, so longer bonds may be left out. HSE06 often makes so wide a gap too narrow, by a few tenths of an eV or, in the widest, by over 2 eV, so levels may lie further from one edge or both than is given, and one just inside the true gap may be missed. The edges' error also passes into the formation energies of charged states, and of those with a shallow or localised carrier."]}, "run_times": {"this_property": ["Our DFT code, r²SCAN single point (10 atoms, 60 k-points): 7 s on 4 vCPUs (Intel Xeon 6975P-C).", "Our DFT code, HSE06 single point with band energies (10 atoms, 36 k-points, bands at 3 k-points): 48 s on 16 vCPUs (Intel Xeon).", "Our DFT code, r²SCAN single point with band energies (10 atoms, 120 k-points, bands at 4 k-points): 4 s on 4 vCPUs (AMD EPYC).", "Our DFT code, r²SCAN DFPT Γ-point phonons, permittivity and Born charges with their ground state (10 atoms, 60 k-points, further k-points of its own for the field's response): 21 s on 16 vCPUs (AMD EPYC).", "pydefect, finite-size charge corrections, 53 runs: 2 to 11 s each on 4 vCPUs, summing to 2.7 min.", "Its runs, timed or not, include those on the perfect crystal, and any on an element, but not those behind its hull of competing phases."]}}